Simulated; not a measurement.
{"formula": "C10H14Cl2F5N3Ti", "space_group": "C2/c", "property": "orbital make-up of the electronic states", "method": {"name": "r²SCAN+rVV10, with Löwdin's projections of the states", "program": "our DFT code", "known_error": "In our tests on 61 crystals, our DFT code and VASP agreed within 0.05 eV on a centre and 1 point on a share nine times in ten, but another choice of orbitals often changes a share by 10 to 60% of itself, and typically moves a centre by 0.1 eV, or by 0.3 for an early metal's d and 0.7 for a metal's p."}, "notes": ["Our DFT code projects the states on free atoms' orbitals, made orthogonal by Löwdin's method, and our own script averages over energy, so counts and shares are approximate.", "A shell's centre is the mean energy of the middle 80% of its filled states, over all its element's atoms, and its marks are the means around their 10% and 90% points. Its count includes its share of the bonds, so a formally empty shell has one too.", "Energies are from the valence-band top, and states are counted down to −12 eV. A shell may have gaps between its marks, so its centre is a mean and needn't be a level. Weight in a distant band can pull a mark far out, and the centre too.", "The shares of the highest filled and the lowest empty state are means over any states that are degenerate with them. Those within 0.3 eV can differ, since a flatter band nearby can outweigh that state.", "The rest of the states lies in shells that aren't named, such as most elements' outer s, or in no orbital, as between the atoms. Most metals' empty p shells aren't projected on, so their neighbours' counts and shares take in part of that weight.", "The remaining notes are on the crystal's structure and ground state.", "In a crystal of molecules, the gap in r²SCAN+rVV10 was typically 35 to 45% narrower than by G₀W₀ in our tests."], "caution": "Some of these results are doubtful; see the notes after them.", "structure": {"cell": {"a": 15.203, "b": 15.32, "c": 6.617, "beta": 109.07}, "sites": [["N", "4e", 0, 0.1847, 0.25], ["N", "8f", 0.1109, 0.3265, 0.1144], ["H", "8f", 0.063, 0.4538, 0.0153], ["H", "8f", 0.0845, 0.3051, 0.9602], ["H", "8f", 0.1531, 0.447, 0.267], ["H", "8f", 0.1795, 0.4335, 0.0265], ["H", "8f", 0.1872, 0.2104, 0.2141], ["H", "8f", 0.2282, 0.302, 0.3812], ["H", "8f", 0.2494, 0.2952, 0.1345], ["Ti", "4e", 0, 0.2967, 0.25], ["C", "4e", 0, 0.0968, 0.25], ["C", "4e", 0, 0.9113, 0.25], ["C", "8f", 0.0789, 0.0428, 0.8664], ["C", "8f", 0.0785, 0.0475, 0.3658], ["C", "8f", 0.1276, 0.4212, 0.1048], ["C", "8f", 0.1995, 0.2803, 0.2166], ["Cl", "8f", 0.0999, 0.3476, 0.5777], ["F", "4e", 0, 0.8242, 0.25], ["F", "8f", 0.1549, 0.0861, 0.9828], ["F", "8f", 0.1555, 0.0889, 0.4838]], "relaxed_in": "r²SCAN+rVV10", "starting_structure": "a measured one from the Crystallography Open Database"}, "values": {"filled_shells": {"N 2p": {"electrons_per_atom": 3.7, "centre_eV": -4.71, "lower_mark_eV": -8.7, "upper_mark_eV": -1.2}, "H 1s": {"electrons_per_atom": 0.7, "centre_eV": -5.87, "lower_mark_eV": -11.1, "upper_mark_eV": -3.3}, "Ti 3d": {"electrons_per_atom": 2.3, "centre_eV": -2.92, "lower_mark_eV": -6.2, "upper_mark_eV": -0.7}, "C 2p": {"electrons_per_atom": 2.6, "centre_eV": -5.96, "lower_mark_eV": -9.9, "upper_mark_eV": -2.1}, "Cl 3p": {"electrons_per_atom": 5.5, "centre_eV": -2.72, "lower_mark_eV": -3.7, "upper_mark_eV": -2.1}, "F 2p": {"electrons_per_atom": 5.1, "centre_eV": -6.95, "lower_mark_eV": -9.8, "upper_mark_eV": -4.3}}, "shares_within_0.3_eV_of_the_valence_band_top_percent": {"C 2p": 52, "N 2p": 20, "Ti 3d": 15, "F 2p": 10, "Cl 3p": 2, "the rest": 1}, "shares_within_0.3_eV_of_the_conduction_band_bottom_percent": {"Ti 3d": 89, "Cl 3p": 7, "H 1s": 1, "the rest": 2}, "shares_of_the_highest_filled_state_percent": {"C 2p": 54, "N 2p": 18, "Ti 3d": 15, "F 2p": 10, "Cl 3p": 2, "the rest": 1}, "shares_of_the_lowest_empty_state_percent": {"Ti 3d": 89, "Cl 3p": 6, "H 1s": 2, "the rest": 2}}, "ground_state": {"method": "r²SCAN+rVV10", "program": "our DFT code", "energy_above_hull_meV_per_atom": 392, "magnetic_order": "none"}, "notes_on_the_results": {"notes": ["What a shell has below the lowest energy that is counted, as in the 2s bands of N, O and F, is left out, so its count can be short. That limit may run through a band here, so the marks and centres of H 1s may depend on it.", "The remaining notes are on the crystal's structure and ground state.", "Its volume ends 6% smaller than in the measured structure from which it began. The calculation leaves out thermal and zero-point expansion."]}, "run_times": {"this_property": ["Our DFT code, r²SCAN+rVV10 single point with density of states (70 atoms, 36 k-points, 324-point k-mesh for the density of states): 89 s on 16 vCPUs (AMD EPYC)."]}}